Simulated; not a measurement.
{"formula": "CuMo3O10·H2O", "space_group": "Pnma", "property": "relaxed structure and formation energy", "method": {"name": "r²SCAN+U (U = 3 eV on Cu and 2.7 eV on Mo)", "program": "dft", "known_error": "On oxides, oxysalts and halides of mono- and divalent Cu in our tests, each left out of the fit of its elements' energies, it missed measured formation enthalpies by 0.02 eV per atom on average. Its competing phases and elements may have used any of our builds. Put on one zero, their energies agreed within 0.13 meV per atom in nine of ten, but about one magnetic run in fifty ended in another state."}, "notes": ["The hull is built from a list of measured and predicted phases of these elements, in the same method. Most of those were relaxed by a learned potential and then loosely by DFT, which in a few left the potential's cell as it was.", "The energies of the metals with a U, and of O₂, F₂ and Cl₂, each have a shift that is fitted to measured formation enthalpies.", "A label such as Mo1 counts that element's sites, in the structure's order.", "The formation energy is relative to Cu's fitted energy, Mo's fitted energy, O₂'s fitted energy and H₂ molecules.", "Our list of phases has no other structure of this formula, so none was compared.", "In our tests on ten oxides and oxychlorides of divalent Cu, the gap in r²SCAN with a U missed measured ones by 0.4 eV on average, and was from 1.0 too narrow to 0.4 too wide.", "r²SCAN+U can choose the wrong magnetic order, or give one to a crystal that really has none."], "caution": "Some of these results are doubtful; see the notes after them.", "structure": {"cell": {"a": 9.092, "b": 7.681, "c": 11.997}, "sites": [["Cu", "4c", 0.0465, 0.25, 0.0772], ["Mo", "4c", 0.1416, 0.25, 0.3746], ["Mo", "8d", 0.1411, 0.0032, 0.6016], ["O", "4c", 0.0216, 0.25, 0.9149], ["O", "4c", 0.1019, 0.25, 0.2326], ["O", "4c", 0.1292, 0.25, 0.5604], ["O", "4c", 0.3315, 0.25, 0.3895], ["O", "4c", 0.4026, 0.25, 0.0981], ["O", "8d", 0.09, 0.018, 0.4153], ["O", "8d", 0.1415, 0.0398, 0.741], ["O", "8d", 0.1772, 0.0386, 0.0649], ["H", "8d", 0.0635, 0.1502, 0.8761]], "relaxed_in": "r²SCAN+U (U = 3 eV on Cu and 2.7 eV on Mo)", "before_relaxation": {"source": "a calculated one from the Materials Cloud three-dimensional crystals database, as copied in the data set Massive Atomic Diversity", "space_group": "Pnma", "cell": {"a": 9.058, "b": 7.688, "c": 11.777}, "sites": [["Cu", "4c", 0.0506, 0.25, 0.075], ["Mo", "4c", 0.1445, 0.25, 0.3764], ["Mo", "8d", 0.139, 0.0018, 0.602], ["O", "4c", 0.0247, 0.25, 0.911], ["O", "4c", 0.1033, 0.25, 0.2315], ["O", "4c", 0.1301, 0.25, 0.5621], ["O", "4c", 0.3358, 0.25, 0.3917], ["O", "4c", 0.404, 0.25, 0.0981], ["O", "8d", 0.0923, 0.0169, 0.4162], ["O", "8d", 0.1366, 0.0398, 0.7451], ["O", "8d", 0.1771, 0.041, 0.0667], ["H", "8d", 0.0676, 0.1487, 0.8697]]}}, "values": {"formation_energy_eV_per_atom": -1.603, "energy_above_hull_meV_per_atom": 36, "band_gap_eV": 2.21, "gap_is_direct": false, "least_direct_gap_eV": 2.35, "density_g_per_cm3": 4.2, "volume_Å3_per_atom": 12.32, "magnetic_order": "antiferromagnetic", "kind_of_order_is_decided_in_this_method": false, "net_moment_μB_per_formula_unit": 0.0, "dimensions_of_bonding": 3, "is_polar": false, "nearest_neighbours_Å": {"O–H": 0.97, "Mo–O": 1.7, "Cu–O": 1.93}, "neighbours": {"Cu": "5 O at 1.93 to 2.02 Å [CuO₅ trigonal bipyramid]", "Mo1": "6 O (4 at 1.74 to 1.91 and 2 at 2.20 to 2.23 Å) [MoO₆ octahedron, uneven bonds, angles 74 to 108°]", "Mo2": "6 O (2 at 1.70 to 1.74 and 4 at 1.96 to 2.29 Å, the nearest two 106° apart) [MoO₆ octahedron, uneven bonds, angles 72 to 106°]", "O1": "2 H at 0.97 Å (104° apart) and 1 Cu at 1.96 Å", "O2, O4 and O8": "1 Mo at 1.74 Å and 1 Cu at 1.93 to 2.02 Å (Mo–O–Cu 134 to 177°)", "O3": "3 Mo (2 at 1.96 and 1 at 2.23 Å, the nearest two 150° apart)", "O5": "3 Mo (2 at 1.99 and 1 at 2.20 Å)", "O6": "3 Mo (1 at 1.91, 1 at 2.12 and 1 at 2.29 Å)", "O7": "1 Mo at 1.70 Å", "H": "1 O at 0.97 Å, facing 1 O at 1.96 Å (O–H···O 151°)"}, "shortest_distances_of_other_pairs_Å": {"Mo–Mo": 3.24, "Cu–Mo": 3.45}, "lowest_mixture_of_other_formulas": [{"formula": "MoO3", "space_group": "P2_1/c", "share_of_atoms": 0.471, "formation_energy_eV_per_atom": -1.901, "structure_is_from": "the Materials Project"}, {"formula": "Cu3Mo2O8(OH)2", "space_group": "P-1", "share_of_atoms": 0.333, "formation_energy_eV_per_atom": -1.397, "structure_is_from": "the Materials Project"}, {"formula": "MoO3·2H2O", "space_group": "P2_1/c", "share_of_atoms": 0.196, "formation_energy_eV_per_atom": -1.419, "structure_is_from": "the Materials Project"}], "energy_above_that_mixture_meV_per_atom": 36}, "notes_on_the_results": {"notes": ["DFT reaches this structure both by itself and after a learned potential has taken the relaxation's first steps. No distortion of lower symmetry was looked for, except any that an order of spins or orbitals brings, so the crystal may be unstable against one.", "The lowest orders that were compared lie within 1 meV per magnetic atom of each other, so in this method the crystal would order only below about 10 K, if at all, unless other pairs of spins couple more strongly.", "Through its 5 O, Cu shares corners with 4 Mo. Through its 6 O, Mo1 shares edges with 4 Mo, and corners with 2 Cu. Through its 6 O, Mo2 shares edges with 3 Mo, and corners with 1 Cu and 2 Mo (Mo–O–Mo 150 to 157°).", "The MoO₃ in the mixture lies 29 meV per atom below a measured form, which is in space group Pnma (COD 9014987).", "The magnetic order is undecided, since the lowest states are too close to rank with confidence.", "Occupations of the d shells' natural orbitals, out of 1 for each spin, with U = 3 eV on Cu and 2.7 eV on Mo: Cu, majority 0.99 × 5 and minority 0.99 × 3, 0.98, 0.26; Mo1, 0.41, 0.40, 0.39, 0.38 × 2 in both spins; Mo2, 0.42, 0.41, 0.39, 0.38, 0.34 in both spins.", "The electrons with a U may settle in several states, and this is the lowest that a search found in this cell.", "The band gap is indirect, from Γ to the zone-boundary point k = (0.5, 0.5, 0.5). The least direct gap lies at a point near k = (0.5, 0.47, 0.5). Here k is in the reciprocal axes of the conventional cell."]}, "run_times": {"relaxation_and_ground_state": ["The learned potential PET-MAD, first guess at the structure, which DFT may not use (68 atoms): 28 s on 4 vCPUs (AMD EPYC).", "r²SCAN+U single point, 20 runs: from 12 s (68 atoms, 18 k-points, light settings) to 2.1 min (68 atoms, 48 k-points, spin-polarised) on 16 vCPUs, summing to 16 min.", "r²SCAN+U search for the lowest filling of the orbitals, 2 runs (68 atoms, 4 k-points, spin-polarised, light settings): 7.4 to 8.7 min each on 4 vCPUs (Intel Xeon).", "r²SCAN+U search for the lowest filling of the orbitals (68 atoms, 4 k-points, spin-polarised, light settings): 35 s on 16 vCPUs (Intel Xeon).", "r²SCAN+U relaxation, 2 runs (68 atoms, spin-polarised): 63 s (18 k-points, 9 steps) and 1.8 min (8 k-points, 7 steps) on 16 vCPUs.", "r²SCAN+U single point with band energies, 3 runs (68 atoms, 48 k-points, spin-polarised): from 57 s (bands at 20 k-points) to 99 s (bands at 59 k-points) on 16 vCPUs (AMD EPYC), summing to 3.6 min.", "Together these used 7.2 vCPU-hours."]}}